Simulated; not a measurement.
{"formula": "MoFeSb", "space_group": "F-43m", "property": "Mössbauer parameters", "of": {"nucleus": "121Sb"}, "method": {"name": "r²SCAN", "program": "dft", "known_error": "In our tests its isomer shifts missed 16 measured ones by 0.5 mm/s on average, and its quadrupole couplings missed 83 measured ones of various elements, three of them Sb's, by 10% in the median."}, "notes": ["The parameters are for atoms at rest. Velocities are for the γ ray of 37.13 keV.", "The hyperfine field rests on the calculated magnetic order, leaves out its orbital and dipolar parts, and isn't given as a value. At Sb in Pd₂MnSb it was 15% too large (Phys. Rev. C 13, OSTI 7362589).", "The isomer shift is against InSb, from the density at the nucleus by a straight line that is fitted to the measured shifts of 16 sites. In our tests that line put InSb itself at +0.47 mm/s, and not at zero. How well it ranks similar crystals hasn't been tested.", "The values leave out spin–orbit coupling.", "The remaining notes are on the crystal's structure and ground state.", "r²SCAN puts the magnetic metals Cr, Fe and Co too low in energy beside many of their compounds, so one that has been made can seem unstable, most of all where that element is among its competing phases.", "r²SCAN can give a metal moments that are too large, or that the real one lacks, and can choose the wrong order."], "structure": {"cell": {"a": 5.856}, "sites": [["Mo", "4a", 0, 0, 0], ["Fe", "4c", 0.25, 0.25, 0.25], ["Sb", "4b", 0.5, 0.5, 0.5]], "relaxed_in": "r²SCAN", "starting_structure": "a calculated one from the Open Quantum Materials Database"}, "values": {"sites": {"Sb": {"isomer_shift_mm_per_s": 3.07, "quadrupole_coupling_mm_per_s": 0, "contact_hyperfine_field_T": null}}}, "ground_state": {"method": "r²SCAN", "program": "dft", "energy_above_hull_meV_per_atom": 229, "magnetic_order": "ferromagnetic"}, "notes_on_the_results": {"notes": ["At Sb the calculation gives a contact hyperfine field of +14.8 T, counted as positive along the crystal's net spin moment.", "By Löwdin's projections, Sb's valence shell holds 1.47 s and 3.57 p electrons. These counts move charge from anions to cations, so they compare only between sites with like neighbours, and to about 0.03 electron. In a few test crystals an s electron was worth about −19 mm/s of shift, and a p electron +1."]}, "run_times": {"this_property": ["r²SCAN single point with electric field gradients (3 atoms, 27×27×27 k-mesh, spin-polarised): 41 s on 16 vCPUs (AMD EPYC).", "r²SCAN single point with electric field gradients (3 atoms, 20×20×20 k-mesh, spin-polarised): 91 s on 4 vCPUs (AMD EPYC).", "r²SCAN single point (3 atoms, 16×16×16 k-mesh, spin-polarised): 50 s on 4 vCPUs (AMD EPYC).", "Together these used 20 vCPU-minutes."]}}